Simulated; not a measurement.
{"formula": "AlWO4", "space_group": "C2/m", "property": "core-level binding energy in X-ray photoemission", "of": {"line": "O 1s"}, "method": {"name": "r²SCAN+U (U = 3 eV on W) without the valence electrons' spin–orbit coupling, with a core electron taken out of one atom in a supercell of 72 atoms, and the valence electrons relaxed (ΔSCF)", "program": "dft", "known_error": "We have set no line with a U against a measurement. Without one, r²SCAN's own energies in crystals with a gap were usually too high, by up to 1.3 eV for a 1s line and 3.8 for others."}, "notes": ["The hole leaves the supercell charged. The DFT code adds 0.44 eV for its periodic images, with the electrons' permittivity of 4.1 to 6.8 that it gives in r²SCAN.", "Counted from the valence band's top, an energy tells as much of that top as of the atom's charge, and a spectrum that is counted from the Fermi level would lie higher.", "The sites of O are numbered as the structure lists them, and a value without a site is the mean over its atoms.", "The energies are the calculation's own, with no measured line to set their scale. In the supercell, the DFT code's search for a lower state of the electrons was off. Satellites, vibrations and surfaces are left out.", "The remaining notes are on the crystal's structure and ground state.", "In our tests on oxides, the gap in r²SCAN with a U missed measured ones by 0.5 eV on average, and was about as often too wide as too narrow."], "caution": "The crystal's structure or ground state is in some doubt; see the notes after the results.", "values": {"binding_energy_from_the_valence_band_top_eV": 529.28, "binding_energy_from_the_valence_band_top_by_site_eV": {"O1": 529.04, "O2": 529.62, "O3": 529.23}, "counted_from": "the valence band's top"}, "structure": {"cell": {"a": 9.114, "b": 5.726, "c": 4.563, "beta": 92.34}, "sites": [["Al", "4i", 0.2393, 0, 0.5107], ["W", "4g", 0, 0.272, 0], ["O", "4i", 0.0972, 0, 0.8008], ["O", "4i", 0.3849, 0, 0.2219], ["O", "8j", 0.1506, 0.2544, 0.3028]], "relaxed_in": "r²SCAN+U (U = 3 eV on W)", "starting_structure": "a measured one from the Crystallography Open Database"}, "ground_state": {"method": "r²SCAN+U", "program": "dft", "energy_above_hull_meV_per_atom": 0, "magnetic_order": "none"}, "notes_on_the_results": {"notes": ["The same calculation in plain r²SCAN gives a mean of 529.72 eV.", "The remaining notes are on the crystal's structure and ground state.", "One compound that might be among its lowest competing phases, W₈O₂₁ (from the Materials Project, space group Pbam, with 116 atoms in its primitive cell), went uncalculated, so the energy above the hull may be too low."]}, "run_times": {"this_property": ["r²SCAN+U single point (12 atoms, 36 k-points): 6 s on 4 vCPUs (AMD EPYC).", "r²SCAN DFPT permittivity and Born charges with their ground state (12 atoms, 160 k-points, further k-points of its own for the field's response): 14 s on 16 vCPUs (AMD EPYC).", "pydefect, image-charge correction: 2 s on 4 vCPUs (Intel Xeon).", "r²SCAN+U ΔSCF core-level binding energy from a ground state and a spin-polarised core-hole run, 3 runs (72 atoms, 6 k-points): 50 s to 2.2 min each on 16 vCPUs (AMD EPYC), summing to 4.6 min.", "r²SCAN single point (12 atoms, 36 k-points): 5 s on 4 vCPUs (AMD EPYC).", "r²SCAN ΔSCF core-level binding energy from a ground state and a spin-polarised core-hole run, 3 runs (72 atoms, 6 k-points): 37 to 64 s each on 16 vCPUs (AMD EPYC), summing to 2.3 min.", "Together these used 1.9 vCPU-hours."]}}